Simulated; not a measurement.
{"formula": "Li3MnO4", "space_group": "Pmn2_1", "property": "magnetic ordering temperature, exchange couplings and magnons", "method": {"name": "r²SCAN+U (U = 1.7 eV on Mn) fit to collinear orders' energies, with a classical Monte Carlo", "program": "The DFT code and UppASD 6.0.2", "known_error": "On oxides and fluorides with a U it was mostly too low, and came within a quarter of the measured ordering temperature for 7 of 9 in our first test but only 1 of 11 in a second, where it gave 0.1 to 2 times the measured one, and it was far too high for a ferromagnetic iodide."}, "notes": ["These values belong to the calculated collinear order, which may well not be the real one, and another order would have others.", "The couplings are from the energies of collinear orders, with the relaxed crystal held. 18 runs were made, in cells of up to 32 atoms. The k-meshes have 32 to 72 points.", "The model leaves out anisotropy, which can hold a collinear order against a small gain.", "The Curie–Weiss temperature is much rougher than an ordering temperature, and can have the wrong sign where couplings compete.", "A coupling's neighbours are the number of such pairs that an atom of its first site has, on average.", "With the same couplings, quantum spins S would have mean-field and Curie–Weiss temperatures (S + 1)/S times as large as these classical ones.", "With a U the couplings and magnons may still be too strong. Classical spins order too low, which can hide that in the temperature.", "The remaining notes are on the crystal's structure and ground state.", "In our tests on oxides, the gap in r²SCAN with a U missed measured ones by 0.5 eV on average, and was about as often too wide as too narrow.", "r²SCAN+U can choose the wrong magnetic order, or give one to a crystal that really has none."], "caution": "Some of these results are doubtful; see the notes after them.", "values": {"curie_temperature_K": null, "mean_field_temperature_K": null, "curie_weiss_temperature_K": 5.5, "model_keeps_the_order": false, "magnon_bandwidth_meV": null, "mean_spins_with_what_they_induce_μB": {"Mn": 2.0}, "chief_couplings": [{"pair": "Mn–Mn", "distance_Å": 4.38, "neighbours": 4, "J_meV": 0.08}, {"pair": "Mn–Mn", "distance_Å": 4.92, "neighbours": 2, "J_meV": -0.32}, {"pair": "Mn–Mn", "distance_Å": 5.32, "neighbours": 4, "J_meV": 0.23}, {"pair": "Mn–Mn", "distance_Å": 5.37, "neighbours": 2, "J_meV": 0.43}, {"pair": "Mn–Mn", "distance_Å": 6.25, "neighbours": 2, "J_meV": -0.01}]}, "structure": {"cell": {"a": 6.254, "b": 5.373, "c": 4.915}, "sites": [["Li", "2a", 0, 0.162, 0], ["Li", "4b", 0.2476, 0.3296, 0.4992], ["Mn", "2a", 0, 0.8282, 0.4915], ["O", "2a", 0, 0.1277, 0.5982], ["O", "2a", 0, 0.8239, 0.1471], ["O", "4b", 0.223, 0.6795, 0.6006]], "relaxed_in": "r²SCAN+U (U = 1.7 eV on Mn)", "starting_structure": "a calculated one from the Materials Cloud three-dimensional crystals database, as copied in the data set Massive Atomic Diversity"}, "ground_state": {"method": "r²SCAN+U", "program": "dft", "energy_above_hull_meV_per_atom": 60, "magnetic_order": "ferromagnetic", "kind_of_order_is_decided_in_this_method": false}, "notes_on_the_results": {"notes": ["They are fitted to E = −Σ J e·e over pairs of unit vectors, so a positive J favours parallel spins. There are 7 couplings, out to 8.0 Å, which take in those of longer bonds. Of the couplings, 2 are too small to tell from none, and taken as none. The fit has no separate term for one bond within that reach, at 7.28 Å, so its coupling is either missing or taken in by others. The fit misses the energies by 0.01 meV per spin, where those energies span 1.8 meV per spin.", "All of one atom's couplings add up to: Mn +1.43 meV.", "Cooled in UppASD, the model ends in a spiral with a period of about 15 Å, 0.17 meV per spin below this order. That gain is 19.2% of the cooled state's energy. In that state the Mn–Mn pairs at 4.92 Å that are parallel in this order have a mean cosine of −0.50, and the Mn–Mn pairs at 5.32 Å that are parallel in this order have a mean cosine of +0.50.", "In a classical Monte Carlo (UppASD) the cooled state orders at 4.0 K, against 6.9 K in mean field. Since that state isn't the collinear order that was calculated, neither of its temperatures is given as a value.", "The remaining notes are on the crystal's structure and ground state.", "The magnetic order is undecided, since the lowest states are too close to rank with confidence.", "The gap depends on the order: in r²SCAN+U and on the same k-points, another state, with opposed spins and no net moment, has a gap that is 0.32 eV wider."]}, "run_times": {"this_property": ["r²SCAN+U single point, 7 runs (32 atoms, spin-polarised): from 8 s to 26 s (both of those: 32 k-points) on 16 vCPUs (AMD EPYC), summing to 94 s.", "r²SCAN+U single point, 11 runs (spin-polarised): from 19 s (16 atoms, 72 k-points) to 47 s (32 atoms, 32 k-points) on 4 vCPUs (AMD EPYC), summing to 6.5 min.", "UppASD, classical Heisenberg Monte Carlo temperature scan with the model's ground state (2 spins and 14 couplings per cell, supercells of some thousands of spins): 29 s on 16 vCPUs (AMD EPYC).", "Together these used 59 vCPU-minutes."]}}